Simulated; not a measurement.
{"formula": "Hf2TiNi2Pd2As4", "space_group": "Pm", "property": "band gap", "method": {"name": "HSE06, without phonons or spin–orbit coupling, but for the values that name the coupling", "program": "dft", "known_error": "In our tests HSE06 closed several narrow gaps, of up to 0.3 eV, and an optical one of 0.75 eV. A zero can also be false where the real crystal has a lower symmetry."}, "values": {"band_gap_eV": 0.0, "band_gap_with_spin_orbit_eV": 0.0}, "structure": {"cell": {"a": 6.36, "b": 3.784, "c": 7.47, "beta": 91.65}, "sites": [["Hf", "1a", 0, 0, 0], ["Hf", "1b", 0.0731, 0.5, 0.3702], ["Ti", "1a", 0.5013, 0, 0.8689], ["Ni", "1a", 0.3919, 0, 0.2426], ["Ni", "1b", 0.6819, 0.5, 0.1249], ["Pd", "1a", 0.8991, 0, 0.6174], ["Pd", "1b", 0.1838, 0.5, 0.7461], ["As", "1a", 0.3319, 0, 0.5524], ["As", "1a", 0.7657, 0, 0.3], ["As", "1b", 0.308, 0.5, 0.0687], ["As", "1b", 0.7613, 0.5, 0.8138]], "relaxed_in": "r²SCAN", "starting_structure": "a calculated one from the Open Quantum Materials Database"}, "ground_state": {"method": "r²SCAN", "program": "dft", "energy_above_hull_meV_per_atom": 13, "band_gap_eV": 0.0, "band_gap_with_spin_orbit_eV": 0.0, "magnetic_order": "none"}, "notes_on_the_results": {"notes": ["The valence and conduction bands overlap, by at least 0.47 eV.", "When HSE06 is made self-consistent with spin–orbit coupling, any gap is still under 0.05 eV."]}, "run_times": {"this_property": ["HSE06 single point with band energies (11 atoms, 105 k-points, bands at 14 k-points): 68 s on 16 vCPUs (AMD EPYC).", "HSE06+SOC single point with band energies (11 atoms, 105 k-points, bands at 4 k-points): 5.5 min on 32 vCPUs (AMD EPYC).", "Together these used 3.2 vCPU-hours."]}}